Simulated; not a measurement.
{"formula": "Nd2Zn3Ge6", "space_group": "Cmcm", "property": "relaxed structure and formation energy", "method": {"name": "r²SCAN", "program": "our DFT code", "known_error": "On compounds of trivalent lanthanides with 4f in the core in our tests, it missed measured volumes by 1.5% and five formation enthalpies by 0.1 eV per atom on average. Its competing phases and elements may have used any of our builds. Put on one zero, their energies agreed within 0.13 meV per atom in nine of ten, but about one magnetic run in fifty ended in another state."}, "notes": ["A learned potential took the relaxation's first steps, and DFT finished it. No distortion of lower symmetry was looked for, except any that an order of spins or orbitals brings, so the crystal may be unstable against one.", "The hull is built from a list of measured and predicted phases of these elements, in the same method. Most of those were relaxed by a learned potential and then loosely by DFT, which in a few left the potential's cell as it was.", "The states at the Fermi level are averaged over about 0.1 eV.", "A label such as Nd1 counts that element's sites, in the structure's order.", "The formation energy is relative to double hcp Nd, hcp Zn and diamond Ge.", "Our list of phases has no other structure of this formula, so none was compared.", "Nd is calculated as trivalent, with its 4f electrons held in the core, so their moment and levels are left out. Its PAW file is pslibrary's, regenerated with an added f projector that was set by agreement with VASP.", "Holding 4f in the core leaves false steps in formation energy from one lanthanide to the next. The energy above the hull mostly cancels these steps. A frozen 4f shell overstates the lanthanides' contraction."], "structure": {"cell": {"a": 5.922, "b": 24.724, "c": 5.914}, "sites": [["Nd", "4c", 0, 0.1067, 0.25], ["Nd", "4c", 0, 0.3936, 0.25], ["Zn", "4c", 0, 0.6601, 0.25], ["Zn", "8e", 0.237, 0, 0], ["Ge", "4c", 0, 0.5585, 0.25], ["Ge", "4c", 0, 0.9327, 0.25], ["Ge", "16h", 0.2148, 0.2014, 0.5349]], "relaxed_in": "r²SCAN", "before_relaxation": {"source": "a measured one from the Crystallography Open Database", "space_group": "Cmcm", "cell": {"a": 5.909, "b": 24.619, "c": 5.906}, "sites": [["Nd", "4c", 0, 0.1068, 0.25], ["Nd", "4c", 0, 0.3934, 0.25], ["Zn", "4c", 0, 0.6604, 0.25], ["Zn", "8e", 0.2371, 0, 0], ["Ge", "4c", 0, 0.5593, 0.25], ["Ge", "4c", 0, 0.9301, 0.25], ["Ge", "16h", 0.2148, 0.2013, 0.5351]]}}, "values": {"formation_energy_eV_per_atom": -0.445, "energy_above_hull_meV_per_atom": 6, "band_gap_eV": 0.0, "states_at_fermi_level_per_eV_per_atom": 0.19, "unenhanced_sommerfeld_coefficient_mJ_per_K2_per_mol_of_atoms": 0.45, "density_g_per_cm3": 7.06, "volume_Å3_per_atom": 19.68, "magnetic_order_without_4f_moments": "none", "dimensions_of_bonding": 3, "is_polar": false, "nearest_neighbours_Å": {"Ge–Ge": 2.47, "Zn–Ge": 2.51, "Nd–Ge": 3.11}, "neighbours": {"Nd1 and Nd2": "8 Ge at 3.11 to 3.19 Å and 6 Zn at 3.24 to 3.40 Å", "Zn1": "5 Ge (1 at 2.51 and 4 at 2.60 Å) and 4 Nd at 3.24 Å", "Zn2": "4 Ge (2 at 2.59 and 2 at 2.63 Å), 4 Zn (1 at 2.81, 2 at 2.96 and 1 at 3.11 Å) and 4 Nd (2 at 3.33 and 2 at 3.40 Å)", "Ge1": "5 Zn (1 at 2.51 and 4 at 2.59 Å) and 4 Nd at 3.19 Å", "Ge2": "4 Zn at 2.63 Å and 4 Nd (2 at 3.11 and 2 at 3.12 Å)", "Ge3": "3 Ge (1 at 2.47 and 2 at 2.54 Å), 1 Zn at 2.60 Å and 2 Nd at 3.15 and 3.16 Å"}, "lowest_mixture_of_other_formulas": [{"formula": "Nd4Zn5Ge6", "space_group": "Cmc2_1", "share_of_atoms": 0.584, "formation_energy_eV_per_atom": -0.653, "structure_is_by_analogy": true}, {"formula": "Ge", "share_of_atoms": 0.273}, {"formula": "Nd2Zn6Ge3", "space_group": "P-62m", "share_of_atoms": 0.143, "formation_energy_eV_per_atom": -0.484, "structure_is_from": "the Materials Project"}], "energy_above_that_mixture_meV_per_atom": 6}, "measured": ["Measured at an unlisted temperature: a = 5.909 Å, b = 24.619 Å and c = 5.906 Å (Salvador et al., Inorganic Chemistry, 2005; COD 4310072). The relaxed volume is 0.8% larger. In the measured cell, the relaxed fractional coordinates put every atom within 0.07 Å of its measured place.", "Measured: volume 19.53 Å³/atom (293 K, diffraction)."], "notes_on_the_results": {"notes": ["The relaxed crystal is itself among the listed phases, one from the Materials Project, and the Materials Project or the COD lists a sample in its space group.", "No lower state came from starting with parallel spins.", "It has no gap, as the valence and conduction bands overlap, by at least 0.42 eV."]}, "run_times": {"relaxation_and_ground_state": ["The learned potential PET-OMat, first guess at the structure, which DFT may not use (22 atoms): 8 s on 4 vCPUs (AMD EPYC).", "Our DFT code, r²SCAN single point, 2 runs (22 atoms): 21 s (80 k-points, light settings) and 28 s (20 k-points, spin-polarised) on 4 vCPUs (AMD EPYC).", "Our DFT code, r²SCAN single point, 3 runs (22 atoms): from 13 s to 16 s (both of those: 80 k-points, spin-polarised, light settings) on 16 vCPUs (AMD EPYC), summing to 44 s.", "Our DFT code, r²SCAN relaxation (22 atoms, 100 k-points, 6 steps): 23 s on 16 vCPUs (AMD EPYC).", "Our DFT code, r²SCAN single point with band energies, 3 runs (22 atoms, 100 k-points): from 25 s (bands at 74 k-points) to 36 s (bands at 102 k-points) on 16 vCPUs (AMD EPYC), summing to 93 s.", "Together these used 46 vCPU-minutes."]}}